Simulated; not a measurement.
{"formula": "Rb2IrF6", "space_group": "P-3m1", "property": "lattice thermal conductivity", "of": {"temperature_K": 600}, "method": {"name": "the phonons' Boltzmann equation with three-phonon, four-phonon and isotope scattering but none by spins, and wave-like tunnelling between branches, on forces from r²SCAN", "program": "The DFT code, phono3py 4.13 and FourPhonon 1.3, with our own scripts for the force constants", "known_error": "Our test against measurement left out runs that failed such a check."}, "notes": ["The forces are those of the antiferromagnetic state that was calculated, at 0 K. Heat that the spins carry is left out, and so is their scattering of phonons. That scattering would lower the lattice's part, above all where the spins are disordered. In our test at 300 K, MnF₂, MnO and MnTe, and NiO and Fe₂O₃ with a U, came out at 0.7 to 1.4 times their measured conductivities, but Cr₂O₃ at 3.4 times.", "Wavevectors q are in the reciprocal axes of the conventional cell.", "The values leave out spin–orbit coupling.", "The remaining notes are on the crystal's structure and ground state.", "With spin–orbit coupling a gap in r²SCAN is usually too narrow, so it needn't be nearer the real one than the gap without.", "The magnetic orders were compared without spin–orbit coupling, which is strong on Ir, and can change which is lowest.", "r²SCAN can choose the wrong magnetic order, or give one to a crystal that really has none."], "caution": "Some of these results are doubtful; see the notes after them.", "values": {"conductivity_W_per_m_K": null}, "structure": {"cell": {"a": 5.952, "c": 4.767}, "sites": [["Rb", "2d", "1/3", "2/3", 0.2887], ["Ir", "1a", 0, 0, 0], ["F", "6i", 0.1581, 0.8419, 0.7756]], "relaxed_in": "r²SCAN", "starting_structure": "a measured one from the Crystallography Open Database"}, "ground_state": {"method": "r²SCAN", "program": "dft", "energy_above_hull_meV_per_atom": 0, "magnetic_order": "antiferromagnetic"}, "notes_on_the_results": {"notes": ["The conductivity isn't settled, since the fitted force constants miss the harmonic forces by 5.3%, where the limit is 5%. That is a failure of the fit, which in a magnet or a metal can come of the electrons changing their state as the atoms move.", "The fitted force constants miss the cubic forces by 32.1%, where the limit is 25%. That is a failure of the fit, which in a magnet or a metal can come of the electrons changing their state as the atoms move. Its phonons' widths are on average 14.2% of their frequencies, where we trust this perturbation theory only up to 8%. Without four-phonon scattering, whose calculated rates are unsure once they are so high, the mean width would be 6.1%. The solution itself came to 0.65 W/(m K), as a mean over directions. That and the figures below may be far off, and count as no values. In our tests, crystals that were too anharmonic mostly came out at 0.4 to 0.9 times their measured conductivities, but CuI at 4 times. The force constants were fitted to the forces in 52 randomly displaced supercells, with Born charges found by perturbation theory with PBEsol+U, on the crystal as relaxed in that, with a U of 2.5 eV on Ir.", "By direction, the solution came to 0.72 W/(m K) in the plane of a and b, and 0.51 along c.", "The heat capacity is 2.46 MJ/(m³ K). In displacements as large as classical thermal motion's, the cubic forces are 28% of the harmonic ones. The strongest bonds set that figure, which says little of a loosely held atom. Over all the modes, most of which carry little heat, the phonons' widths are on average 14.2% of their frequencies, and would be 6.1% without four-phonon scattering. Four-phonon collisions make 28% of the scattering of those that carry the heat.", "Half of the heat is carried by phonons below 43 cm⁻¹, and nine tenths below 214, in a spectrum that reaches 594 and whose widest gap runs from 281 to 386. Half is carried by free paths of over 3.6 nm, in modes that hold 1.5% of the heat capacity. Half is carried by phonons that are faster than 1.6 km/s, and half by those that live longer than 2.1 ps. These medians follow whichever modes still carry the heat, so more scattering can raise them.", "By frequency, in steps of 50 cm⁻¹ from zero, the shares of the heat are 64, 23, 1, 1, 2, 1, 0, 0 and 3%, with 4% above 450. By branch, counted from the lowest at each wavevector, the first 6 carry 17, 30, 33, 1, 2 and 2%, and the other 21 together 15%.", "These are the 8 modes with the largest shares of the heat on this mesh of 1,053 wavevectors, each with its number of equivalent wavevectors, its frequency, speed and lifetime, and their joint share: branch 3 at q = (1/9, 0, 0), ×6, 24 cm⁻¹, 3.2 km/s, 6.9 ps, 5.8%; branch 3 at q = (0, 1/9, 1/13), ×6, 29 cm⁻¹, 3.1 km/s, 4.8 ps, 3.0%; branch 3 at q = (1/9, 1/9, 1/13), ×12, 42 cm⁻¹, 2.8 km/s, 2.7 ps, 2.2%; branch 2 at q = (1/9, 0, 0), ×6, 12 cm⁻¹, 1.7 km/s, 8.6 ps, 2.1%; branch 3 at q = (1/9, 1/9, 0), ×6, 40 cm⁻¹, 2.9 km/s, 3.6 ps, 1.7%; branch 3 at q = (1/9, 0, 1/13), ×6, 26 cm⁻¹, 2.8 km/s, 3.1 ps, 1.6%; branch 1 at q = (1/9, 0, 0), ×6, 12 cm⁻¹, 1.7 km/s, 6.6 ps, 1.5%; branch 3 at q = (2/9, 1/9, 0), ×12, 57 cm⁻¹, 2.3 km/s, 2.8 ps, 1.4%. The modes nearest Γ also stand for the longer waves that the mesh misses, so their shares, and those of the lowest frequencies, depend on the mesh. The four-phonon rates are sampled at random, so the lifetime and share of a mode that is scattered mostly that way can be far off.", "It would be 52% higher without four-phonon scattering, the same with one isotope of each element, and the same by relaxation times. Tunnelling between modes gives 40% of it, or 0.26 W/(m K), which is left out of the shares of the heat above. Our own correction for the longest sound waves, which phono3py's mesh samples poorly, gives 6% of the conductivity. In grains of 100 nm, whose walls scatter every phonon, it is 0.63 W/(m K), or 97% as much. That includes 0.26 W/(m K) of tunnelling, which was calculated again with the walls' scattering added to the modes' widths. Of the heat in those grains, tunnelling aside, half is carried below 44 cm⁻¹ and nine tenths below 224, and the lowest three branches carry 78%. With tunnelling, the conductivity within such a grain is 0.69 W/(m K) along a, 0.69 along b and 0.49 along c. Tunnelling isn't calculated again for the mean values without four-phonon scattering and with one isotope of each element, but is held at 0.26 W/(m K).", "By the fitted force constants, the lowest optical mode at Γ is 75 cm⁻¹, moving the atoms mostly along c, with 100% of its kinetic energy on Rb; and the lowest mode of the waves that double the cell, at M, is 43 cm⁻¹, moving the atoms mostly along c, with 59% of its kinetic energy on Ir and 33% on F. A mode can be low because its atoms are heavy, so these shares needn't show which atom is held most loosely.", "At 600 K its phonons are strongly damped. Heat then also shifts their frequencies, which is left out, and can change the value by a third or more.", "A separate calculation of its harmonic spectrum, by frozen waves, found no imaginary mode at its own wavevectors.", "The remaining notes are on the crystal's structure and ground state.", "Learned potentials relaxed some other structures of this formula and put them higher, and DFT didn't calculate them, so one may still be lower.", "Without a U, the gap in r²SCAN of a compound with moments on an open d shell can be several times too narrow.", "Spin–orbit coupling takes the ground state's largest spin moment from 0.52 to 0.27 μB."]}, "run_times": {"this_property": ["Drawing of randomly displaced supercells: 1 s on 4 vCPUs (AMD EPYC).", "r²SCAN single point, 56 runs (spin-polarised): from 36 s (54 atoms, 2×2×2 k-mesh) to 3.0 min (90 atoms, 12 k-points) on 16 vCPUs, summing to 68 min.", "PBEsol+U single point, 5 runs (18 atoms, spin-polarised): from 9 s (36 k-points, light settings) to 25 s (196 k-points) on 4 vCPUs (AMD EPYC), summing to 65 s.", "PBEsol+U search for the lowest filling of the orbitals, 2 runs (18 atoms, 9 k-points, spin-polarised, light settings): 4 to 27 s each on 4 vCPUs (AMD EPYC).", "PBEsol+U relaxation (18 atoms, 36 k-points, spin-polarised, 6 steps): 19 s on 4 vCPUs (AMD EPYC).", "PBEsol+U single point with band energies, 2 runs (18 atoms, 196 k-points, spin-polarised): 11 s (bands at 9 k-points) and 14 s (bands at 47 k-points) on 16 vCPUs (AMD EPYC).", "PBEsol+U DFPT permittivity and Born charges with their ground state (18 atoms, 108 k-points, further k-points of its own for the field's response, spin-polarised): 43 s on 16 vCPUs (AMD EPYC).", "phono3py and FourPhonon, phonon Boltzmann transport with three-phonon scattering and randomly sampled four-phonon processes, after a fit of force constants to given forces (9 atoms, 1,053 three-phonon q-points): 3.5 min on 16 vCPUs (Intel Xeon).", "Together these used 20 vCPU-hours."]}}